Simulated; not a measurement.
{"formula": "Ti2FeCo", "space_group": "P4/mmm", "property": "plasma frequency and Fermi velocity", "method": {"name": "r²SCAN", "program": "The DFT code and BoltzTraP2 26.3.1", "known_error": "In our tests on 28 metals, its plasma frequencies missed the measured ones by 13% in the median and were mostly too high, most of all in the magnets Fe and FeSn, at 1.7 and 2.6 times the measured."}, "notes": ["BoltzTraP2 interpolated the bands from 354 irreducible k-points. The sums over the Fermi surface are at 300 K, without spin–orbit coupling. The plasma frequency is Drude's, unscreened. All electrons are taken to have one mean free path λ, which isn't calculated. Correlations that make electrons heavier are left out.", "These are the figures of the magnetic order that is given, and can change much with that order.", "The remaining notes are on the crystal's structure and ground state.", "r²SCAN puts the magnetic metals Cr, Fe and Co too low in energy beside many of their compounds, so one that has been made can seem unstable, most of all where that element is among its competing phases.", "r²SCAN can give a metal moments that are too large, or that the real one lacks, and can choose the wrong order."], "structure": {"cell": {"a": 2.981, "c": 5.969}, "sites": [["Ti", "2g", 0, 0, 0.2464], ["Fe", "1c", 0.5, 0.5, 0], ["Co", "1d", 0.5, 0.5, 0.5]], "relaxed_in": "r²SCAN", "starting_structure": "a calculated one from the Alexandria database"}, "values": {"plasma_frequency_eV": 4.8, "rms_fermi_velocity_1e5_m_per_s": 5.18, "resistivity_times_mean_free_path_1e-16_ohm_m2": 11.4, "lowest_plasma_frequency_eV": 4.76, "highest_plasma_frequency_eV": 4.82, "resistivity_times_mean_free_path_along_best_axis_1e-16_ohm_m2": 11.1, "resistivity_times_mean_free_path_along_worst_axis_1e-16_ohm_m2": 12.1, "spin_polarisation_of_current_percent": 67}, "ground_state": {"method": "r²SCAN", "program": "dft", "energy_above_hull_meV_per_atom": 1, "magnetic_order": "ferrimagnetic"}, "notes_on_the_results": {"notes": ["The plasma frequency is 4.82 eV in the ab plane and 4.76 along c, with a root mean square of 4.80.", "The resistivity times λ is 11.1 × 10⁻¹⁶ Ω m² in the ab plane and 12.1 along c, with a harmonic mean of 11.4.", "The mean plasma frequency is 4.39 eV for the majority spin and 1.94 eV for the minority spin, which add in squares. In these sums the two spins have 0.33 and 0.11 states per eV and atom, with root-mean-square velocities of 5.46 and 4.22 × 10⁵ m/s. With one relaxation time, the current's spin polarisation is 67%, in favour of the majority spin."]}, "run_times": {"this_property": ["r²SCAN single point with band energies (4 atoms, 3,872 k-points, bands at 135 k-points, spin-polarised): 57 s on 4 vCPUs (Intel Xeon).", "r²SCAN single point with band energies, 2 runs (4 atoms, 3,872 k-points, spin-polarised): 20 s (bands at 354 k-points) and 37 s (bands at 320 k-points) on 16 vCPUs (Intel Xeon).", "BoltzTraP2, band interpolation and Boltzmann transport, 2 runs (4 atoms, 8 bands): 10 s (135 irreducible k-points) and 12 s (354 irreducible k-points) on 4 vCPUs (Intel Xeon).", "Together these used 20 vCPU-minutes."]}}